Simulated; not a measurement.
{"formula": "CaCdSn2Se4", "space_group": "P2/m", "property": "point defect", "of": {"defect": "In on Sn's site", "site": ["Sn", "1f", 0, 0.5, 0.5]}, "method": {"name": "r²SCAN+rVV10 supercell at one k-point, searched from several starting structures in PBEsol, corrected for its size, and set against HSE06's band edges", "program": "VASP 6.6.1, with our DFT code for the band edges and the permittivity, and pydefect 0.10.1 for the correction", "known_error": "Twenty donors' levels were 0.15 eV from measured ones on average, but the seven deeper than 0.1 eV were 0.4 off and the worst 1.4; formation energies were 0.5 eV off for Schottky and Frenkel pairs, nearly all in halides, and a like calculation of neutral oxygen vacancies was 0.8 eV off; those tests had no host whose gap r²SCAN closes."}, "notes": ["The values leave out spin–orbit coupling."], "caution": "Some of these results are doubtful; see the notes after them.", "values": {"host_band_gap_eV": 0.27, "stable_charges": [1, -1], "further_charges_may_be_stable": true, "transition_levels": [{"charges": "+1/-1", "above_valence_band_eV": 0.26, "below_conduction_band_eV": 0.02}], "formation_energy_with_fermi_level_at_valence_band_top_eV": {"+1": -0.1, "-1": 0.41}, "formation_energy_with_fermi_level_in_mid_gap_eV": 0.03, "growth_for_these_energies": {"favours_the_defect": "most", "chemical_potentials_from_elements_at_0_K_eV": {"In": -0.44, "Sn": -0.07}, "in_equilibrium_with": ["the phases into which the crystal would decompose, in its place", "solid CdSe from the Materials Project", "solid SnSe from the Materials Project", "solid CdIn₂Se₄ from the Materials Project", "solid In₄SnSe₄ from the Materials Project"]}}, "structure": {"cell": {"a": 7.232, "b": 4.174, "c": 7.271, "beta": 109.65}, "sites": [["Ca", "1a", 0, 0, 0], ["Cd", "1e", 0.5, 0.5, 0], ["Sn", "1f", 0, 0.5, 0.5], ["Sn", "1g", 0.5, 0, 0.5], ["Se", "2m", 0.2599, 0, 0.764], ["Se", "2n", 0.2494, 0.5, 0.2411]], "relaxed_in": "r²SCAN+rVV10", "starting_structure": "a calculated one from the Alexandria database"}, "ground_state": {"method": "r²SCAN+rVV10", "program": "our DFT code", "energy_above_hull_meV_per_atom": 81, "magnetic_order": "none"}, "notes_on_the_results": {"notes": ["Charges from +1 to −1 were calculated, in a supercell of 48 atoms whose images lie 11.0 Å apart. There, at one mean-value k-point, away from Γ, VASP relaxed ten defect structures with PBEsol, and then, with r²SCAN+rVV10, the best at each charge that the defect held. A relaxation stops, often at its first step in the second functional, once it is predicted to gain under 4 meV more in the first or 8 meV in the second, and that gain is counted. One that runs out of steps may have up to 50 meV left. The size correction (after Kumagai and Oba) uses a static permittivity of 91 to 124 by axis, from our DFT code's perturbation theory with r²SCAN. That functional gives this crystal next to no gap, so the permittivity is a rough one, from a coarse k-mesh that avoids the points of high symmetry, and with the response to a field in HSE06. Of two sites it is on the one that is lowest at a charge of −1, by 0.53 eV in PBEsol. Its other charges were started only there, and on another site its levels may differ.", "Aligned by the mean electrostatic potential, HSE06's valence-band top lies 0.16 eV below r²SCAN+rVV10's, and its conduction-band bottom 0.14 eV above r²SCAN+rVV10's, whose bands overlap by 0.03 eV with the supercell's settings. Since its bands meet or nearly do, r²SCAN+rVV10's edges needn't be the same states as HSE06's, so whatever rests on them is rough. Unless it is said below, a deep level stays put while those edges move, so its depth changes by that edge's shift.", "The level (+1/−1) takes more than one electron at once, but there the charge 0 lies 0.02 eV higher by a hydrogen-like estimate, so near that a negative U isn't shown.", "At a charge of −1, it has 6 Se at 3.12 to 3.18 Å, where Sn had 6 Se at 3.02 Å. At a charge of +1, it has 6 Se at 2.82 to 2.89 Å, where Sn had 6 Se at 3.02 Å.", "These energies put the crystal 81 meV per atom above its competing phases of other formulas, so it is taken as level with them, which narrows the chemical potentials' range or fixes them.", "With the Fermi level less than 0.10 eV above the valence-band top its energy is below zero, so it would form until it had pushed the Fermi level back. No growth is in equilibrium with so unstable a crystal. Its own atoms' chemical potentials are on average 0.08 eV higher than those that are used, and one element's may be many times that, which would shift the formation energies, but not the levels.", "The level (+1/−1) lies so near the conduction-band bottom that the charge −1 may not be stable. Only the nearest neighbours are listed, so longer bonds may be left out.", "The remaining notes are on the crystal's structure and ground state.", "The ground state's bands, in r²SCAN+rVV10, touch or overlap only slightly, and that functional can close a real gap."]}, "run_times": {"this_property": ["Our DFT code, r²SCAN single point, 2 runs (8 atoms): 12 s (48 k-points) and 30 s (200 k-points) on 4 vCPUs (Intel Xeon).", "Our DFT code, r²SCAN single point with band energies, 2 runs (8 atoms, 120 k-points): 12 s (bands at 193 k-points) and 49 s (bands at 951 k-points) on 16 vCPUs.", "Our DFT code, r²SCAN single point with band energies, 2 runs (8 atoms): 22 s (120 k-points, bands at 10 k-points) and 24 s (96 k-points, bands at 4 k-points) on 4 vCPUs (Intel Xeon).", "Our DFT code, HSE06 single point with band energies, 2 runs (8 atoms, 80 k-points): 1.9 min (bands at 2 k-points) and 3.8 min (bands at 5 k-points) on 16 vCPUs.", "Our DFT code, r²SCAN DFPT permittivity and Born charges with their ground state (8 atoms, 48 k-points): 2.9 min on 16 vCPUs (Intel Xeon).", "Our DFT code, HSE06 DFPT permittivity and Born charges with their ground state (8 atoms, 48 k-points): 14 min on 32 vCPUs (Intel Xeon).", "Our DFT code, r²SCAN DFPT Γ-point phonons with their ground state (8 atoms, 48 k-points): 8.3 min on 16 vCPUs (Intel Xeon).", "pydefect, finite-size charge corrections, 9 runs: 2 to 3 s each on 4 vCPUs (AMD EPYC), summing to 24 s.", "Its runs, timed or not, include those on the perfect crystal, and any on an element, but not those behind its hull of competing phases."]}}